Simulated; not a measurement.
{"formula": "La4Ru2Ag3", "space_group": "C2/c", "property": "relaxed structure and formation energy", "method": {"name": "r²SCAN", "program": "dft", "known_error": "On alloys and other crystals with few anions or none in our tests, it missed measured formation enthalpies by 0.05 eV per atom and volumes by 1.5% on average. Its competing phases and elements may have used any of our builds. Put on one zero, their energies agreed within 0.13 meV per atom in nine of ten, but about one magnetic run in fifty ended in another state."}, "notes": ["DFT took every step of the relaxation. No distortion of lower symmetry was looked for, except any that an order of spins or orbitals brings, so the crystal may be unstable against one.", "The hull is built from a list of measured and predicted phases of these elements, in the same method. Most of those were relaxed by a learned potential and then loosely by DFT, which in a few left the potential's cell as it was.", "In our tests the cohesive energies of 22 transition metals missed by 0.4 eV per atom on average, and a compound carries its elements' errors in proportion.", "The states at the Fermi level are averaged over about 0.1 eV.", "A label such as La1 counts that element's sites, in the structure's order.", "The formation energy is relative to double hcp La, hcp Ru and fcc Ag.", "Our list of phases has no other structure of this formula, so none was compared."], "caution": "Some of these results are doubtful; see the notes after them.", "structure": {"cell": {"a": 15.062, "b": 8.817, "c": 7.198, "beta": 97.29}, "sites": [["La", "8f", 0.1011, 0.1734, 0.1285], ["La", "8f", 0.1914, 0.4429, 0.5075], ["Ru", "8f", 0.252, 0.2133, 0.8165], ["Ag", "4e", 0, 0.5287, 0.25], ["Ag", "8f", 0.0779, 0.1805, 0.6631]], "relaxed_in": "r²SCAN", "before_relaxation": {"source": "a calculated one from the Alexandria database", "space_group": "C2/c", "cell": {"a": 15.359, "b": 8.844, "c": 7.089, "beta": 95.86}, "sites": [["La", "8f", 0.1027, 0.1711, 0.13], ["La", "8f", 0.194, 0.4431, 0.5075], ["Ru", "8f", 0.2466, 0.2111, 0.8144], ["Ag", "4e", 0, 0.5184, 0.25], ["Ag", "8f", 0.0754, 0.183, 0.65]]}}, "values": {"formation_energy_eV_per_atom": -0.2, "energy_above_hull_meV_per_atom": 85, "cohesive_energy_eV_per_atom": 4.3, "band_gap_eV": 0.0, "states_at_fermi_level_per_eV_per_atom": 0.78, "unenhanced_sommerfeld_coefficient_mJ_per_K2_per_mol_of_atoms": 1.84, "density_g_per_cm3": 7.58, "volume_Å3_per_atom": 26.34, "magnetic_order": "none", "dimensions_of_bonding": 3, "is_polar": false, "nearest_neighbours_Å": {"La–Ru": 2.41, "Ru–Ag": 2.73, "Ag–Ag": 2.8}, "neighbours": {"La1": "2 Ru at 2.41 and 3.41 Å, 6 Ag at 3.15 to 3.95 Å and 5 La at 3.70 to 3.95 Å", "La2": "4 Ru (3 at 2.78 to 3.06 and 1 at 3.50 Å), 3 Ag (1 at 3.16, 1 at 3.31 and 1 at 3.56 Å) and 7 La at 3.74 to 3.95 Å", "Ru": "6 La (1 at 2.41 and 5 at 2.78 to 3.50 Å), 1 Ag at 2.73 Å and 1 Ru at 2.73 Å", "Ag1": "4 Ag (2 at 2.92 and 2 at 3.63 Å, the nearest two 57° apart) and 6 La (2 at 3.31, 2 at 3.56 and 2 at 3.64 Å)", "Ag2": "1 Ru at 2.73 Å, 2 Ag at 2.80 and 2.92 Å and 4 La at 3.15 to 3.32 Å"}, "lowest_mixture_of_other_formulas": [{"formula": "LaAg2", "space_group": "Imma", "share_of_atoms": 0.5, "formation_energy_eV_per_atom": -0.3, "structure_is_from": "the Materials Project"}, {"formula": "LaRu", "space_group": "P6_3/mmc", "share_of_atoms": 0.333, "formation_energy_eV_per_atom": -0.244, "structure_is_from": "OQMD"}, {"formula": "La2Ru", "space_group": "Pnma", "share_of_atoms": 0.167, "formation_energy_eV_per_atom": -0.319, "structure_is_from": "OQMD"}], "energy_above_that_mixture_meV_per_atom": 85, "lower_form_from_a_second_start": {"space_group": "C2/c", "cell": {"a": 16.77, "b": 8.307, "c": 6.528, "beta": 94.6}, "sites": [["La", "8f", 0.1152, 0.1311, 0.1086], ["La", "8f", 0.1994, 0.4457, 0.469], ["Ru", "8f", 0.206, 0.1908, 0.8072], ["Ag", "4e", 0, 0.4486, 0.25], ["Ag", "8f", 0.0561, 0.2485, 0.6017]]}}, "notes_on_the_results": {"notes": ["Started from a learned potential's guess instead, DFT relaxes the crystal into another form, with space group C2/c and 25.18 Å³ per atom, which is 35 meV per atom lower, and which the energy above the hull doesn't count.", "Neighbours in that form: La1 has 3 Ru (1 at 2.63, 1 at 3.29 and 1 at 3.35 Å), 5 Ag at 3.23 to 3.58 Å and 6 La at 3.54 to 4.04 Å. La2 has 4 Ru at 2.74 to 3.20 Å, 2 Ag at 3.09 and 3.53 Å and 7 La at 3.39 to 4.04 Å. Ru has 7 La at 2.63 to 3.35 Å, 1 Ag at 2.79 Å and 1 Ru at 2.98 Å. Ag1 has 6 Ag (2 at 2.88, 2 at 2.93 and 2 at 3.37 Å) and 4 La (2 at 3.44 and 2 at 3.53 Å). Ag2 has 1 Ru at 2.79 Å, 3 Ag (1 at 2.81, 1 at 2.88 and 1 at 2.93 Å) and 5 La at 3.09 to 3.58 Å.", "The other values and the later notes are of the crystal, and not of that form.", "No lower state came from starting with parallel or opposed spins."]}, "run_times": {"relaxation_and_ground_state": ["The learned potential PET-MAD, first guess at the structure, which DFT may not use (18 atoms): 16 s on 4 vCPUs (AMD EPYC).", "r²SCAN single point, 2 runs (18 atoms, 24 k-points, spin-polarised): 55 to 58 s each on 4 vCPUs (Intel Xeon).", "r²SCAN single point, 28 runs (18 atoms): from 10 s (72 k-points, light settings) to 3.3 min (72 k-points, spin-polarised, light settings) on 16 vCPUs (Intel Xeon), summing to 21 min.", "r²SCAN relaxation, 3 runs (18 atoms): from 18 s (30 k-points, 6 steps) to 1.9 min (90 k-points, 6 steps) on 16 vCPUs (Intel Xeon), summing to 3.0 min.", "r²SCAN single point with band energies (18 atoms, 105 k-points, bands at 160 k-points): 77 s on 16 vCPUs (Intel Xeon).", "Together these used 6.8 vCPU-hours."]}}